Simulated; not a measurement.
{"formula": "BS", "space_group": "R-3m", "property": "Bader charges", "method": {"name": "r²SCAN+rVV10, with Bader's analysis of the density", "program": "our DFT code", "known_error": "In our tests on over 100 crystals, our DFT code's and VASP's mean charges of an element differed by 0.01 e in the median, and by about 0.3 e at most, in perchlorates, where our DFT code's match a calculation with all the electrons."}, "notes": ["A Bader charge is not an oxidation state: in a salt it's usually smaller, and in an alloy it also counts how the atoms share the space.", "Our own script averages the atoms' charges, and gives any maximum of the density on a bond between two like atoms of a non-metal or metalloid to those atoms.", "The remaining notes are on the crystal's structure and ground state.", "The gap in r²SCAN+rVV10 is typically 20 to 30% too narrow, by our tests."], "structure": {"cell": {"a": 3.05, "c": 20.443}, "sites": [["B", "6c", 0, 0, 0.0415], ["S", "6c", 0, 0, 0.251]], "relaxed_in": "r²SCAN+rVV10", "starting_structure": "a calculated one from the Open Quantum Materials Database"}, "values": {"mean_charges_e": {"B": 1.12, "S": -1.12}, "mean_basin_volumes_Å3": {"B": 5.1, "S": 22.4}}, "ground_state": {"method": "r²SCAN+rVV10", "program": "our DFT code", "energy_above_hull_meV_per_atom": 0, "magnetic_order": "none"}, "run_times": {"this_property": ["Our DFT code, r²SCAN+rVV10 single point with Bader charges (4 atoms, 722 k-points): 4 s on 4 vCPUs (AMD EPYC)."]}}